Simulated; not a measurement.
{"formula": "AgSCN", "space_group": "C2/c", "property": "lattice thermal conductivity", "of": {"temperature_K": 300}, "method": {"name": "the phonons' Boltzmann equation with three-phonon, four-phonon and isotope scattering, and wave-like tunnelling between branches, on forces from r²SCAN", "program": "The DFT code, phono3py 4.13 and FourPhonon 1.3, with our own scripts for the force constants", "known_error": "In our tests near 300 K, some in PBEsol, crystals that were too anharmonic for this method or had imaginary modes came out at 0.3 to 4 times the measured value."}, "notes": ["Wavevectors q are in the reciprocal axes of the conventional cell.", "The remaining notes are on the crystal's structure and ground state.", "r²SCAN puts Cu's and Ag's filled d levels too high, so such a compound's gap is typically 0.6 to 1.1 eV too narrow, and can close."], "caution": "Some of these results are doubtful; see the notes after them.", "structure": {"cell": {"a": 8.723, "b": 8.075, "c": 8.14, "beta": 94.03}, "sites": [["Ag", "8f", 0.0957, 0.1427, 0.0996], ["C", "8f", 0.1425, 0.3934, 0.6106], ["N", "8f", 0.0572, 0.2977, 0.548], ["S", "8f", 0.2392, 0.0311, 0.802]], "relaxed_in": "r²SCAN", "starting_structure": "a measured one from the Crystallography Open Database"}, "values": {"conductivity_W_per_m_K": null}, "ground_state": {"method": "r²SCAN", "program": "dft", "energy_above_hull_meV_per_atom": 268, "magnetic_order": "none"}, "notes_on_the_results": {"notes": ["The conductivity isn't settled, since at 300 K the calculated widths of its phonons are on average 29.8% of their frequencies, counting none as over 100%, and we trust this perturbation theory only up to 8%. Without four-phonon scattering, whose calculated rates are unsure once they are so high, the mean width would be 8.1%. The fitted force constants give no imaginary phonon.", "The solution itself came to 0.51 W/(m K), as a mean over directions. That and the figures below may be far off, and count as no values. In our tests, crystals that were too anharmonic mostly came out at 0.4 to 0.9 times their measured conductivities, but CuI at 4 times. The force constants were fitted to the forces in 86 randomly displaced supercells, with Born charges found by perturbation theory with r²SCAN.", "By direction, the solution came to 0.53 W/(m K) along a, 0.54 along b and 0.41 along c, and its principal values are 0.18, 0.54 and 0.80. The lowest lies 38° from c.", "The heat capacity is 1.82 MJ/(m³ K). In displacements as large as classical thermal motion's, the cubic forces are 18% of the harmonic ones. The strongest bonds set that figure, which says little of a loosely held atom. Over all the modes, most of which carry little heat, the phonons' widths are on average 29.8% of their frequencies, and would be 8.1% without four-phonon scattering. Four-phonon collisions make 57% of the scattering of those that carry the heat.", "Half of the heat is carried by phonons below 28 cm⁻¹, and nine tenths below 156, in a spectrum that reaches 2194 and whose widest gap runs from 799 to 2176. Half is carried by free paths of over 1.0 nm, in modes that hold 1.1% of the heat capacity. Half is carried by phonons that are faster than 1.1 km/s, and half by those that live longer than 0.93 ps. These medians follow whichever modes still carry the heat, so more scattering can raise them. Those figures are of the mean over directions. In the worst one, half of the heat is carried by modes that hold 0.41% of the heat capacity, and the carriers' velocities have a median component that way of 0.76 km/s, and their lifetimes a median of 1.4 ps. In the best, those are 1.1%, 0.96 km/s and 0.78 ps.", "By frequency, in steps of 25 cm⁻¹ from zero, the shares of the heat are 46, 15, 15, 8, 3, 3, 2, 3 and 4%, with 2% above 225. By branch, counted from the lowest at each wavevector, the first 6 carry 23, 16, 9, 5, 5 and 1%, and the other 42 together 41%.", "These are the 8 modes with the largest shares of the heat on this mesh of 490 wavevectors, each with its number of equivalent wavevectors, its frequency, speed and lifetime, and their joint share: branch 1 at q = (0, 0, 1/7), ×2, 10 cm⁻¹, 2.0 km/s, 8.1 ps, 3.2%; branch 2 at q = (0, 1/7, 0), ×2, 13 cm⁻¹, 2.0 km/s, 8.0 ps, 3.1%; branch 3 at q = (0, 0, 1/7), ×2, 19 cm⁻¹, 3.4 km/s, 2.8 ps, 3.1%; branch 1 at q = (0, 1/7, 0), ×2, 7 cm⁻¹, 1.1 km/s, 20 ps, 2.6%; branch 1 at q = (1/5, 0, 0), ×2, 10 cm⁻¹, 1.7 km/s, 6.7 ps, 2.6%; branch 2 at q = (1/5, 0, −1/7), ×2, 13 cm⁻¹, 2.0 km/s, 5.6 ps, 2.5%; branch 1 at q = (1/5, 1/7, 1/7), ×4, 12 cm⁻¹, 1.1 km/s, 8.4 ps, 1.8%; branch 2 at q = (1/5, 1/7, 0), ×4, 14 cm⁻¹, 1.4 km/s, 4.4 ps, 1.7%. The modes nearest Γ also stand for the longer waves that the mesh misses, so their shares, and those of the lowest frequencies, depend on the mesh. The four-phonon rates are sampled at random, so the lifetime and share of a mode that is scattered mostly that way can be far off.", "It would be 40% higher without four-phonon scattering, the same with one isotope of each element, and the same by relaxation times, which treat every collision as resisting the flow. Tunnelling between modes gives 81% of it, or 0.41 W/(m K), which is left out of the shares of the heat above. Our own correction for the longest sound waves, which phono3py's mesh samples poorly, gives 3% of the conductivity. In grains of 100 nm, whose walls scatter every phonon, it is 0.50 W/(m K), or 98% as much. That includes 0.41 W/(m K) of tunnelling, which was calculated again with the walls' scattering added to the modes' widths. Of the heat in those grains, tunnelling aside, half is carried below 32 cm⁻¹ and nine tenths below 159, and the lowest three branches carry 46%. With tunnelling, the conductivity within such a grain is 0.53 W/(m K) along a, 0.54 along b and 0.41 along c. Tunnelling isn't calculated again for the mean values without four-phonon scattering and with one isotope of each element, but is held at 0.41 W/(m K).", "By the fitted force constants, the lowest optical mode at Γ is 23 cm⁻¹, with 99% of its kinetic energy on Ag; and the lowest mode of the waves that double the cell, at the zone-boundary point q = (1, 0, 0), is 18 cm⁻¹, with 99% of its kinetic energy on Ag. Under 40 cm⁻¹ the fit can be off by tens of cm⁻¹, and can hide a weak instability. A mode can be low because its atoms are heavy, so these shares needn't show which atom is held most loosely.", "At 300 K its phonons are strongly damped. Heat then also shifts their frequencies, which is left out, and can change the value by a third or more. The widths and the four-phonon share may be too high, and the conductivity too low, since the crystal has stiff bonds, with phonons up to 2194 cm⁻¹, and where such bonds swing, as in a molecular ion, this method can overstate four-phonon scattering.", "A separate calculation of its harmonic spectrum, by frozen waves, found no imaginary mode at its own wavevectors."]}, "run_times": {"this_property": ["Drawing of randomly displaced supercells: 2 s on 4 vCPUs (Intel Xeon).", "r²SCAN single point, 34 runs: from 8 s (64 atoms, 2 k-points) to 59 s (80 atoms, 2×2×2 k-mesh) on 4 vCPUs, summing to 14 min.", "r²SCAN single point, 55 runs: from 6 s (64 atoms, 4 k-points) to 18 s (80 atoms, 4 k-points) on 16 vCPUs (AMD EPYC), summing to 11 min.", "r²SCAN single point (64 atoms, 2×2×2 k-mesh): 3 s on one H100 GPU.", "r²SCAN DFPT permittivity and Born charges with their ground state (16 atoms, 60 k-points, further k-points of its own for the field's response): 22 s on 16 vCPUs (AMD EPYC).", "phono3py and FourPhonon, phonon Boltzmann transport with three-phonon scattering and randomly sampled four-phonon processes, after a fit of force constants to given forces (16 atoms, 490 three-phonon q-points): 5.9 min on 16 vCPUs (Intel Xeon).", "Together these used 5.6 vCPU-hours and 3 s of an H100."]}}